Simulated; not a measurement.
{"formula": "CsZrF5", "space_group": "P4/mmm", "property": "electric field gradients and quadrupole couplings", "method": {"name": "r²SCAN", "program": "dft", "known_error": "In our tests on 74 crystals, 83 quadrupole couplings of various elements lay typically 10% from the measured ones, and within 25% four times in five, though small ones can be far off."}, "notes": ["The gradients are for atoms at rest. Vzz is the tensor's principal value of largest size. A coupling is the size of eQVzz/h, for the isotope's tabulated quadrupole moment Q (Stone, IAEA, INDC(NDS)-0833, 2021). A site's number counts its element's sites in the structure's order.", "The remaining notes are on the crystal's structure and ground state.", "The gap of a halide in r²SCAN is typically 25 to 35% too narrow, by our tests."], "caution": "The crystal's structure or ground state is in some doubt; see the notes after the results.", "structure": {"cell": {"a": 6.043, "c": 4.188}, "sites": [["Cs", "1a", 0, 0, 0], ["Zr", "1d", 0.5, 0.5, 0.5], ["F", "1c", 0.5, 0.5, 0], ["F", "4k", 0.2679, 0.2679, 0.5]], "relaxed_in": "r²SCAN", "starting_structure": "a calculated one from the Alexandria database"}, "values": {"sites": {"Cs": {"Vzz_1e21_V_per_m2": -5.32, "asymmetry": 0.0, "Vzz_axis": "along c", "isotope": "133Cs", "quadrupole_coupling_size_MHz": 0.441, "highest_NQR_line_MHz": 0.094}, "Zr": {"Vzz_1e21_V_per_m2": 16.1, "asymmetry": 0.0, "isotope": "91Zr", "quadrupole_coupling_size_MHz": 68.5, "highest_NQR_line_MHz": 20.5}, "F1": {"Vzz_1e21_V_per_m2": 6.99, "asymmetry": 0.0}, "F2": {"Vzz_1e21_V_per_m2": -2.4, "asymmetry": 0.27}}}, "ground_state": {"method": "r²SCAN", "program": "dft", "energy_above_hull_meV_per_atom": 68, "magnetic_order": "none"}, "notes_on_the_results": {"notes": ["The remaining notes are on the crystal's structure and ground state.", "The crystal's relaxation began in space group Imma with 14 atoms in the primitive cell, and ended within 0.03 Å of the higher symmetry of space group P4/mmm.", "The crystal lies 68 meV per atom above another structure of this formula, one built by analogy with a form of CsTbF₅, in space group Cmce."]}, "run_times": {"this_property": ["r²SCAN single point with electric field gradients (7 atoms, 250 k-points): 8 s on 4 vCPUs (Intel Xeon)."]}}